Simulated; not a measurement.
{"formula": "Sr3Ag3In", "space_group": "C2/m", "property": "relaxed structure and formation energy", "method": {"name": "r²SCAN", "program": "dft", "known_error": "On alloys and other crystals with few anions or none in our tests, it missed measured formation enthalpies by 0.05 eV per atom and volumes by 1.5% on average. Its competing phases and elements may have used any of our builds. Put on one zero, their energies agreed within 0.13 meV per atom in nine of ten, but about one magnetic run in fifty ended in another state."}, "notes": ["A learned potential took the relaxation's first steps, and DFT finished it. No distortion of lower symmetry was looked for, except any that an order of spins or orbitals brings, so the crystal may be unstable against one.", "The hull is built from a list of measured and predicted phases of these elements, in the same method. Most of those were relaxed by a learned potential and then loosely by DFT, which in a few left the potential's cell as it was.", "In our tests the cohesive energies of 22 transition metals missed by 0.4 eV per atom on average, and a compound carries its elements' errors in proportion.", "The states at the Fermi level are averaged over about 0.1 eV.", "A label such as Sr1 counts that element's sites, in the structure's order.", "The formation energy is relative to fcc Sr (ferromagnetic in r²SCAN, unlike the real metal; the moments lower that metal by about 8 meV per Sr atom), fcc Ag and tetragonal In.", "Our list of phases has no other structure of this formula, so none was compared."], "structure": {"cell": {"a": 12.192, "b": 4.644, "c": 15.931, "beta": 109.84}, "sites": [["Sr", "4i", 0.0246, 0, 0.3831], ["Sr", "4i", 0.1056, 0, 0.9229], ["Sr", "4i", 0.2432, 0, 0.2326], ["Ag", "4i", 0.3747, 0, 0.4605], ["Ag", "4i", 0.3983, 0, 0.9221], ["Ag", "4i", 0.462, 0, 0.7661], ["In", "4i", 0.2576, 0, 0.5952]], "relaxed_in": "r²SCAN", "before_relaxation": {"source": "a calculated one from the Alexandria database", "space_group": "C2/m", "cell": {"a": 12.378, "b": 4.64, "c": 15.989, "beta": 109.76}, "sites": [["Sr", "4i", 0.022, 0, 0.3817], ["Sr", "4i", 0.1058, 0, 0.923], ["Sr", "4i", 0.2415, 0, 0.2308], ["Ag", "4i", 0.3763, 0, 0.4589], ["Ag", "4i", 0.3957, 0, 0.9226], ["Ag", "4i", 0.465, 0, 0.7668], ["In", "4i", 0.2603, 0, 0.5953]]}}, "values": {"formation_energy_eV_per_atom": -0.33, "energy_above_hull_meV_per_atom": 37, "cohesive_energy_eV_per_atom": 2.67, "band_gap_eV": 0.0, "states_at_fermi_level_per_eV_per_atom": 0.6, "unenhanced_sommerfeld_coefficient_mJ_per_K2_per_mol_of_atoms": 1.42, "density_g_per_cm3": 5.49, "volume_Å3_per_atom": 30.3, "magnetic_order": "none", "dimensions_of_bonding": 3, "is_polar": false, "nearest_neighbours_Å": {"Ag–In": 2.79, "Ag–Ag": 2.84, "Sr–Ag": 3.32}, "neighbours": {"Sr1": "6 Ag (2 at 3.32, 2 at 3.37 and 2 at 3.43 Å), 4 In (2 at 3.45, 1 at 3.57 and 1 at 3.60 Å) and 4 Sr (1 at 3.97, 1 at 4.15 and 2 at 4.16 Å) [1 more Ag at 4.02 Å]", "Sr2": "7 Ag at 3.40 to 3.57 Å and 6 Sr at 4.12 to 4.25 Å", "Sr3": "6 Ag at 3.40 to 3.59 Å, 2 In at 3.60 Å and 6 Sr at 4.13 to 4.25 Å", "Ag1": "3 In (2 at 2.79 and 1 at 2.95 Å), 1 Ag at 2.88 Å and 5 Sr (2 at 3.32, 2 at 3.43 and 1 at 3.44 Å)", "Ag2": "2 Ag at 2.84 and 2.85 Å (110° apart) and 7 Sr (4 at 3.40, 2 at 3.43 and 1 at 3.57 Å)", "Ag3": "1 Ag at 2.84 Å, 1 In at 3.00 Å (Ag–Ag–In 114°) and 7 Sr (2 at 3.37, 4 at 3.42 and 1 at 3.59 Å)", "In": "4 Ag (2 at 2.79, 1 at 2.95 and 1 at 3.00 Å) and 6 Sr (2 at 3.45, 1 at 3.57 and 3 at 3.60 Å)"}, "shortest_distances_of_other_pairs_Å": {"In–In": 3.78}, "lowest_mixture_of_other_formulas": [{"formula": "SrAg2", "space_group": "Imma", "share_of_atoms": 0.429, "formation_energy_eV_per_atom": -0.287, "structure_is_from": "the Materials Project"}, {"formula": "SrAg", "space_group": "Pnma", "share_of_atoms": 0.286, "formation_energy_eV_per_atom": -0.289, "structure_is_from": "the Materials Project"}, {"formula": "SrIn", "space_group": "Fdd2", "share_of_atoms": 0.286, "formation_energy_eV_per_atom": -0.564, "structure_is_from": "the Materials Project"}], "energy_above_that_mixture_meV_per_atom": 37}, "notes_on_the_results": {"notes": ["The relaxed crystal is itself among the listed phases, one from Alexandria.", "No lower state came from starting with parallel or opposed spins."]}, "run_times": {"relaxation_and_ground_state": ["The learned potential PET-MAD, first guess at the structure, which DFT may not use (14 atoms): 19 s on 4 vCPUs (AMD EPYC).", "r²SCAN single point (14 atoms, 25 k-points, spin-polarised): 42 s on 4 vCPUs (AMD EPYC).", "r²SCAN single point, 12 runs: from 8 s (14 atoms, 120 k-points, light settings) to 60 s (28 atoms, 60 k-points, spin-polarised, light settings) on 16 vCPUs (AMD EPYC), summing to 5.0 min.", "r²SCAN relaxation (14 atoms, 108 k-points, 4 steps): 18 s on 16 vCPUs (AMD EPYC).", "r²SCAN single point with band energies (14 atoms, 120 k-points, bands at 168 k-points): 42 s on 16 vCPUs (AMD EPYC).", "Together these used 1.7 vCPU-hours."]}}